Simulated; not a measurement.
{"formula": "YAg2Zn2", "space_group": "C2/m", "property": "electric field gradients and quadrupole couplings", "method": {"name": "r²SCAN", "program": "dft", "known_error": "In our tests on 74 crystals, 83 quadrupole couplings of various elements lay typically 10% from the measured ones, and within 25% four times in five, though small ones can be far off."}, "notes": ["The gradients are for atoms at rest. Vzz is the tensor's principal value of largest size. A coupling is the size of eQVzz/h, for the isotope's tabulated quadrupole moment Q (Stone, IAEA, INDC(NDS)-0833, 2021)."], "caution": "Some of these results are doubtful; see the notes after them.", "structure": {"cell": {"a": 8.543, "b": 4.795, "c": 4.946, "beta": 112.96}, "sites": [["Y", "2a", 0, 0, 0], ["Ag", "4i", 0.2625, 0, 0.6768], ["Zn", "4i", 0.384, 0, 0.2567]], "relaxed_in": "r²SCAN", "starting_structure": "a calculated one from the Alexandria database"}, "values": {"sites": {"Y": {"Vzz_1e21_V_per_m2": 4.46, "asymmetry": 0.14}, "Ag": {"Vzz_1e21_V_per_m2": 4.69, "asymmetry": 0.12}, "Zn": {"Vzz_1e21_V_per_m2": -2.68, "asymmetry": 0.06, "Vzz_axis": "along c", "isotope": "67Zn", "quadrupole_coupling_size_MHz": 7.89, "highest_NQR_line_MHz": 2.37}}}, "ground_state": {"method": "r²SCAN", "program": "dft", "energy_above_hull_meV_per_atom": 76, "magnetic_order": "none"}, "notes_on_the_results": {"notes": ["At Y and Ag, a coarser mesh of k-points may change the gradient by up to a quarter, or by 0.04 × 10²¹ V/m² where it is small.", "The remaining notes are on the crystal's structure and ground state.", "The crystal's relaxation began in space group P-1 with 5 atoms in the primitive cell, and ended within 0.03 Å of the higher symmetry of space group C2/m."]}, "run_times": {"this_property": ["r²SCAN single point with electric field gradients, 2 runs (5 atoms): 27 s (2,145 k-points) and 46 s (4,536 k-points) on 16 vCPUs (AMD EPYC)."]}}